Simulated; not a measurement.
{"material": "amorphous Sb₂₈Ge₁₃Ga₆Te₅₃", "nominal_atomic_percent": {"Ga": 6.0, "Ge": 13.0, "Sb": 28.0, "Te": 53.0}, "how_its_cells_were_made": "A learned potential (a NEP) cooled 6 melts of about 100 atoms (starting temperature 1200 K) at 0.7 to 2.1 K/ps, under 0.3 GPa, and another, PET-MAD, annealed them. VASP, in r²SCAN+rVV10 without spin, then relaxed each glass's atoms and volume at 0 K. The melts were cooled under a load, which was chosen to bring six trial glasses near their measured densities. So fast a quench leaves more disorder than a real glass has, and the composition may really crystallise or unmix.", "cell": "Number 4 of 6. One cell's values scatter about the glass's.", "atoms_in_the_cell": {"Ga": 6, "Ge": 13, "Sb": 28, "Te": 53}, "structure": {"method": "A learned potential's quench, last relaxed in r²SCAN+rVV10 by our DFT code.", "cubic_cell_side_angstrom": 14.966, "positions_angstrom": {"Ga": [[1.49, 11.62, 10.45], [2.89, 0.69, 1.0], [13.52, 2.42, 9.68], [6.47, 5.96, 10.55], [5.9, 2.13, 13.45], [3.62, 11.58, 7.58]], "Ge": [[0.59, 12.01, 5.26], [5.68, 2.01, 9.73], [7.61, 3.83, 1.2], [4.03, 2.65, 14.96], [9.16, 11.59, 4.75], [14.89, 7.73, 3.49], [8.35, 5.08, 14.14], [13.38, 8.96, 12.0], [14.27, 5.14, 12.68], [2.48, 0.65, 12.18], [8.5, 13.1, 8.4], [14.54, 4.12, 6.58], [9.9, 9.92, 11.93]], "Sb": [[6.7, 10.3, 9.82], [9.69, 1.94, 7.86], [5.53, 12.75, 14.84], [10.72, 3.89, 13.68], [11.43, 5.91, 9.46], [8.37, 7.37, 6.83], [13.52, 11.35, 7.0], [2.32, 1.32, 7.64], [12.59, 13.06, 13.87], [10.33, 7.69, 1.2], [2.19, 8.66, 13.83], [5.6, 10.44, 3.4], [10.35, 12.22, 10.42], [4.25, 8.84, 10.37], [8.36, 10.34, 2.47], [12.79, 13.26, 9.15], [1.96, 11.85, 1.48], [7.32, 0.12, 3.11], [11.8, 12.33, 4.7], [12.29, 8.59, 6.25], [0.62, 4.33, 1.42], [11.65, 5.07, 1.21], [3.41, 8.01, 5.66], [5.43, 2.15, 4.48], [11.91, 1.45, 1.62], [13.92, 1.32, 3.78], [2.73, 5.4, 8.78], [9.25, 4.2, 3.37]], "Te": [[13.49, 4.12, 4.06], [14.41, 0.99, 11.75], [2.13, 6.32, 2.72], [10.75, 14.32, 7.22], [1.73, 9.82, 4.08], [12.29, 9.77, 3.55], [8.63, 7.34, 9.8], [13.95, 6.44, 0.15], [1.69, 14.23, 9.97], [9.43, 10.04, 6.91], [11.67, 6.23, 12.38], [14.28, 4.92, 9.31], [5.12, 7.14, 12.41], [5.12, 3.95, 2.07], [13.94, 1.45, 7.3], [5.1, 12.62, 9.45], [10.09, 1.37, 3.91], [11.29, 10.56, 14.17], [7.53, 11.24, 12.34], [8.23, 7.65, 14.19], [0.15, 10.09, 0.21], [0.78, 7.52, 11.67], [3.33, 10.82, 12.2], [5.47, 5.36, 8.21], [8.09, 0.52, 9.73], [7.95, 1.5, 0.06], [5.28, 7.64, 3.57], [4.86, 10.12, 0.63], [11.35, 13.71, 1.4], [10.61, 14.28, 12.28], [1.59, 14.0, 14.41], [7.28, 13.34, 5.43], [5.13, 0.76, 7.4], [7.34, 3.95, 5.43], [4.57, 14.02, 2.29], [14.07, 11.55, 11.41], [2.43, 4.5, 14.1], [2.34, 4.08, 6.29], [7.34, 3.85, 11.94], [8.51, 7.16, 3.3], [12.41, 8.66, 9.44], [8.16, 12.74, 0.86], [1.67, 1.84, 3.08], [14.78, 7.12, 6.14], [13.66, 2.46, 13.99], [2.61, 2.87, 10.1], [5.26, 0.19, 11.84], [5.33, 9.82, 6.62], [1.55, 10.14, 8.35], [2.75, 13.36, 5.85], [10.84, 6.01, 6.3], [14.7, 12.99, 2.97], [10.97, 2.74, 10.22]]}}, "density": {"method": "The volume that VASP's r²SCAN+rVV10 gave after the learned potential's quench.", "known_error": "It was about 4% under the measured density in 32 chalcogenide glasses and films.", "g_per_cm3": 5.71}, "thermal_conductivity": {"method": "Calculated by the harmonic theory of Allen and Feldman, in r²SCAN+rVV10 without spin, by our plane-wave PAW DFT code. That relaxed the cell's atoms again at its volume, to 0.003 eV/Å, and found its force constants by perturbation theory, at 420 eV and Γ. They were interpolated to 4×4×4 wavevectors. The long-ranged forces of the Born charges are left out in this cell, where the filled and empty levels at that k-point, which may be a defect's, lie within 0.5 eV, and the levels there are smeared by 0.05 eV. A mode's diffusivity sums its couplings to the others by the heat flux, and we gave that sum's delta function a Gaussian's standard deviation of 0.28 meV, which is four spacings of the lower half of the modes. The modes have Bose–Einstein statistics, and the structure is frozen at every temperature. Anharmonicity, the long free paths of sound waves, any electrons' heat and a film's interfaces are left out.", "known_error": "It usually reads low, and it failed its check on changes. For about 35 chalcogenide glasses and films at room temperature, it gave a median of about 0.75 of the measured value, and 0.6 to 1.15 for eight in ten. Most bulk selenides read about 0.7, as did Ge₂Sb₂Te₅, the best-measured film, while one laboratory's films and two Te-rich glasses mostly read high. It followed the changes among bulk Ge–Ga–Se glasses, but among like tellurides it did worse than assuming none. Other temperatures are unchecked, and many such glasses soften or crystallise below 600 K.", "at_300_k_w_per_m_k": 0.155, "along_x_y_and_z_at_300_k_w_per_m_k": [0.168, 0.146, 0.15], "by_temperature_w_per_m_k": {"100 K": 0.145, "150 K": 0.151, "200 K": 0.153, "250 K": 0.154, "300 K": 0.155, "400 K": 0.155, "500 K": 0.155, "600 K": 0.156}}, "notes_on_the_results": {"remarks": ["1 of the 6 melts showed Bragg peaks at first, and ended amorphous only when cooled again, faster."]}, "run_times": ["r²SCAN+rVV10 relaxation, perturbation theory and Allen–Feldman sums in our DFT code (100 atoms): 4,184 s on 16 vCPUs (AMD EPYC)."]}